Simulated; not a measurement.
{"formula": "MgTiPd2Bi2", "space_group": "I-42d", "property": "piezoelectric response", "method": {"name": "r²SCAN, from the Berry phases and stresses of strained cells, the Born charges and the vibrations at Γ, at 0 K", "program": "dft", "known_error": "In our tests of r²SCAN on three crystals like wurtzite, d₃₃ was 2 to 20% from the measured one, and a soft crystal's coefficients, or those whose electrons' and atoms' parts largely cancel, can be much further off."}, "notes": ["The coefficients are the independent ones of one domain, in Voigt's notation, with x along a and y in the plane of a and b. e is for a held strain, and d for a free crystal. Both change sign in the inverted crystal.", "The values leave out spin–orbit coupling.", "The remaining notes are on the crystal's structure and ground state.", "The ground state's two gaps alone don't show whether spin–orbit coupling has inverted the bands.", "Without spin–orbit coupling, the gap in r²SCAN of a compound of Pb, Bi or Po can be far wider than the real one, as it is in PbTe and Bi₂Te₃."], "caution": "Some of these results are doubtful; see the notes after them.", "values": {"largest_longitudinal_e_C_per_m2": null, "largest_longitudinal_d_pC_per_N": null, "largest_shear_d_pC_per_N": null, "size_of_hydrostatic_d_pC_per_N": null, "largest_longitudinal_g_mV_m_per_N": null, "largest_thickness_coupling_k2_percent": null, "largest_shear_thickness_coupling_k2_percent": null, "largest_clamped_film_e31f_C_per_m2": null, "largest_harvesting_figure_GPa": null, "e_C_per_m2": null, "d_pC_per_N": null}, "structure": {"cell": {"a": 6.358, "c": 12.828}, "sites": [["Mg", "4a", 0, 0, 0], ["Ti", "4b", 0, 0, 0.5], ["Pd", "8d", 0.2705, 0.25, 0.125], ["Bi", "8c", 0, 0, 0.2444]], "relaxed_in": "r²SCAN", "starting_structure": "a calculated one from the Open Quantum Materials Database"}, "ground_state": {"method": "r²SCAN", "program": "dft", "energy_above_hull_meV_per_atom": 0, "magnetic_order": "none"}, "notes_on_the_results": {"notes": ["Those differ slightly, which adds to the error of any difference between the runs, and can by itself fail a check.", "The numbers that follow are only as calculated, and are too unsure to count as results. In r²SCAN the least direct gap is only 0.14 eV, under our limit of 0.3 eV, below which the response to a field may not be converged.", "Piezoelectric stress coefficients, with x along a and y in the plane of a and b: e₁₄ = 0.06 and e₃₆ = 0.24 C/m². Strain coefficients, for a free crystal, as calculated but too unsure to count: d₁₄ = 1.5 and d₃₆ = 6.3 pC/N.", "Elastic constants, with the atoms free and no field: C₁₁ = 132, C₁₂ = 78.9, C₁₃ = 76.2, C₃₃ = 135, C₄₄ = 42.1 and C₆₆ = 37.6 GPa.", "The longitudinal e is largest in size along (x, y, z) = (0.58, 0.58, 0.58), at +0.14 C/m². Of that, +0.33 comes from the electrons with the atoms held, and −0.19 from the atoms' shifts, to which the vibration at 136 cm⁻¹ (55% Pd, 28% Bi and 12% Ti, by kinetic energy) gives −0.11.", "A plate's most nearly longitudinal thickness vibration has a coupling k² of under 0.1%, however the plate is cut. A shear thickness vibration's k² is up to 0.1%, with the normal along (x, y, z) = (0.73, 0.00, 0.69). Its motion is along (x, y, z) = (0.00, 1.00, 0.00), with an e of 0.15 C/m² in size and a stiffness at zero field of 39.7 GPa. The static permittivity along that normal is 43.8.", "In a film that its substrate holds in the plane, the transverse coefficient e₃₁,f, which is the charge on its faces for a stretch in the plane, is up to 0.24 C/m² in size, with the film's normal along c. With that normal, e₃₁,f is −0.24 C/m² for a stretch along (x, y, z) = (0.71, −0.71, 0.00), against +0.24 for one across that. Of the −0.24, −0.43 comes from the electrons with the atoms held, and +0.19 from the atoms' shifts, to which the vibration at 129 cm⁻¹ (84% Pd and 10% Bi, by kinetic energy) gives +0.27. The harvesting figure e₃₁,f²/ε is up to 0.14 GPa, with the normal along c, where the film's relative permittivity is 45.8.", "In size, the largest longitudinal d is 1.8 pC/N, along (x, y, z) = (0.58, 0.58, 0.58). The largest voltage coefficient g of a plate with electrodes on its faces, which is d over the free crystal's permittivity, both along its normal, is 4.7 mV m/N, along (x, y, z) = (0.58, 0.58, 0.57). The largest shear coefficient of any cut is 6.3 pC/N in size, with the field along c, and the shear in the plane normal to the field. The crystal isn't polar, so an equal pressure on all sides gives no polarisation.", "A run warned that its k-mesh is coarse for the Berry phase, since the states at two neighbouring points overlap by only 0.64. So e and the figures that follow from it may be off, by an amount that we haven't tested."]}, "run_times": {"this_property": ["r²SCAN DFPT Γ-point phonons, permittivity and Born charges with their ground state (12 atoms, 147 k-points, 10×10×10 k-mesh for the density and further k-points of its own for the field's response): 4.7 min on 16 vCPUs (Intel Xeon).", "r²SCAN single point with Berry-phase polarisation, 2 runs (12 atoms, 7×7×7 k-mesh): 41 to 65 s each on 4 vCPUs (Intel Xeon).", "r²SCAN single point with Berry-phase polarisation, 2 runs (12 atoms, 7×7×7 k-mesh): 25 to 35 s each on 16 vCPUs (Intel Xeon).", "r²SCAN single point with Berry-phase polarisation (12 atoms, 7×7×7 k-mesh): 4.2 min on 16 vCPUs (Intel Xeon).", "Together these used 2.7 vCPU-hours."]}}